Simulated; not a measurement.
{"formula": "Li6Zr2O7", "space_group": "C2/c", "property": "elastic stiffness", "method": {"name": "r²SCAN, from the stresses under strains of about 1% with the atoms relaxed, at 0 K", "program": "dft", "known_error": "In our tests of r²SCAN on semiconductors and insulators without moments, the bulk modulus was typically 6% from the measured one (167 crystals), and the shear modulus 4%, mostly too high (57)."}, "notes": ["The constants are the independent ones, in Voigt's notation, with x along a and y in the plane of a and b.", "The first three moduli are a polycrystal's, as Hill's means of Reuss's and Voigt's bounds, and they give the sound speeds and the Debye temperature. The hydrostatic bulk modulus is a single crystal's, in the limit of zero pressure. The minimum conductivity is Cahill's estimate of what vibrations alone would carry in the same solid fully disordered, at high temperature, and isn't the crystal's.", "An elastically stable crystal can still have unstable vibrations.", "The remaining notes are on the crystal's structure and ground state.", "The gap in r²SCAN is typically 20 to 30% too narrow, by our tests."], "structure": {"cell": {"a": 10.418, "b": 5.979, "c": 10.198, "beta": 100.21}, "sites": [["Li", "8f", 0.0599, 0.1441, 0.0841], ["Li", "8f", 0.0671, 0.3995, 0.6015], ["Li", "8f", 0.2064, 0.1286, 0.8956], ["Zr", "8f", 0.1834, 0.3791, 0.3645], ["O", "4e", 0, 0.3428, 0.25], ["O", "8f", 0.1214, 0.3772, 0.9785], ["O", "8f", 0.1326, 0.1311, 0.5023], ["O", "8f", 0.2543, 0.1131, 0.2574]], "relaxed_in": "r²SCAN", "starting_structure": "a measured one from the Crystallography Open Database"}, "values": {"bulk_modulus_GPa": 117, "shear_modulus_GPa": 71.2, "young_modulus_GPa": 178, "poisson_ratio": 0.25, "elastically_stable": true, "elastic_constants_GPa": {"C11": 227, "C12": 71.2, "C13": 60.8, "C22": 224, "C23": 61.1, "C33": 220, "C44": 63.7, "C55": 59.8, "C66": 76.3, "C15": 1.2, "C25": -0.4, "C35": 3.4, "C46": -2.5}, "density_g_per_cm3": 3.57, "hydrostatic_bulk_modulus_GPa": 117, "bulk_modulus_bounds_GPa": [117, 117], "shear_modulus_bounds_GPa": [70.7, 71.8], "universal_anisotropy_index": 0.08, "bulk_over_shear_modulus": 1.65, "young_moduli_along_x_y_z_GPa": [196, 193, 195], "linear_compressibilities_along_x_y_z_per_TPa": [2.73, 2.76, 3.03], "longitudinal_sound_speed_km_per_s": 7.71, "transverse_sound_speed_km_per_s": 4.47, "mean_sound_speed_km_per_s": 4.96, "debye_temperature_K": 676, "minimum_lattice_thermal_conductivity_W_per_m_K": 1.9}, "ground_state": {"method": "r²SCAN", "program": "dft", "energy_above_hull_meV_per_atom": 0, "magnetic_order": "none"}, "run_times": {"this_property": ["r²SCAN relaxation in a fixed cell for the elastic constants, 9 runs (30 atoms, 64 k-points): from 8 s (1 step) to 28 s (7 steps) on 16 vCPUs (AMD EPYC), summing to 3.1 min."]}}